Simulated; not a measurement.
{"material": "P6₃mc ZnS(10-10) [4H polytype] on I4/mmm KrF₂(101)", "family": "junctions of semiconductors and insulators", "design": {"substrate": "KrF2", "film": "ZnS P6_3mc", "fit": 1}, "method": "One abrupt interface between two stoichiometric slabs in vacuum, at 0 K, with the film strained to the substrate. Indices are on the axes of each space group's standard setting. Each crystal was relaxed beforehand in r²SCAN+rVV10 in VASP. The learned potential PET-MAD ranked its faces and endings, and with D3 chose the arrangement, and but for magnetic metals and some other magnets set the film's thinning and inner displacements and each slab's far face, which DFT holds as they are. r²SCAN+rVV10 in our DFT code (PAW, 480 eV, dipole correction) relaxed up to 6 Å on each side of the interface, and the same atoms of each slab alone, for up to three pairs of endings. The values are those of the pair with the highest work of separation less the cost of its two cuts, which is the potential's less what the bare slabs gain in DFT. Band edges are those of the unstrained bulk crystals in HSE06, plus any spin–orbit shift from r²SCAN in VASP, lined up by the atoms' potentials in each slab's middle, and followed to the interface along any field there.", "check_against_measurements": {"summary": "The valence offsets were compared with published measurements on 103 pairs, whatever face was measured, and the conduction offsets on 40, many of them derived from measured gaps. They were 0.91 and 0.93 eV off (root mean square). Half of the valence offsets were within 0.38 eV, but 19 missed by over 1 eV, and the worst by 3.9 eV. Sorted afterwards, those with a face that is said to be made neutral by a partly filled plane, or with a warning of a field, did no better than predicting no change, and those with a gap of over 6 eV were about 1.2 eV off. The work and the dipole are unchecked. About a fifth of the library was added after this comparison: most of its magnets, ordered alloys and semimetals, every crystal of over 24 atoms, and those with Pr, Nd or a noble gas.", "properties": {"valence offset": {"bar": "missed, with a mean error in a change of 0.92 eV, against a bar of 0.35 and 1.76 for predicting no change", "least_change_taken_as_resolved": "0.95 eV"}, "conduction offset": {"bar": "missed, with a mean error in a change of 0.70 eV, against a bar of 0.35 and 1.42 for predicting no change", "least_change_taken_as_resolved": "0.95 eV"}}}, "known_limit": "Our DFT code often warns that a k-mesh, which is shifted off Γ, lacks the crystal's symmetry. For 107 bulk crystals with that warning, the HSE06 gaps were within 0.1 eV of VASP's. Its effect on the slabs is untested.", "warnings": ["Nothing tests how far the two crystals would react in time, or whether this interface could be grown. Other faces, endings or oxygen contents can give very different values."], "caution": "Some of these results are doubtful; see the notes after them.", "substrate": {"formula": "KrF2", "space_group": "I4/mmm", "lattice_lengths_A": [4.014, 4.014, 6.481], "face": "(101)", "cells_in_the_ending": 1, "outer_planes_before_relaxing": "F, Kr at 1.0 Å, F at 2.0 Å", "on_the_relaxed_bare_face": "each element's outermost atom lies at a depth of 0.0 Å for F and 1.0 Å for Kr", "hse06_gap_eV": 4.64, "r2scan_rvv10_gap_without_spin_orbit_coupling_eV": 3.28, "spin_orbit_coupling_included": true, "bare_ionisation_energy_eV": 9.99, "bare_electron_affinity_eV": 5.35}, "film": {"formula": "ZnS", "space_group": "P6_3mc", "lattice_lengths_A": [3.796, 3.796, 12.425], "face": "(10-10)", "cells_in_the_ending": 1, "outer_planes_before_relaxing": "ZnS, Zn₂S₂ at 1.1 Å, ZnS at 2.2 Å", "on_the_relaxed_bare_face": "each element's outermost atom lies at a depth of 0.0 Å for S and 0.7 Å for Zn", "note": "The lattice lengths are the unstrained crystal's, and the bare levels the strained film's.", "hse06_gap_eV": 3.44, "r2scan_rvv10_gap_without_spin_orbit_coupling_eV": 2.73, "spin_orbit_coupling_included": true, "bare_ionisation_energy_eV": 6.8, "bare_electron_affinity_eV": 3.36}, "fit": "2 cells of ZnS(10-10) on 6 of KrF₂(101), with [1-210] along [10-1], in 91.8 Å² and 204 atoms; the film is strained by +0.4% and −3.1% in the plane and +1.0% along its normal", "values": {"valence_offset_eV": 2.54, "conduction_offset_eV": 1.33, "work_of_separation_J_per_m2": 0.87, "shortest_distance_across_A": 1.81, "interface_dipole_eV": -0.66, "alignment": "staggered (type II), with the lower conduction edge in KrF₂ and the higher valence edge in ZnS"}, "standard_errors": {}, "definitions": {"valence_offset_eV": "The film's valence edge less the substrate's.", "conduction_offset_eV": "The film's conduction edge less the substrate's.", "work_of_separation_J_per_m2": "The energy to part the interface into two relaxed slabs, with the film still strained.", "shortest_distance_across_A": "The shortest distance between an atom of the substrate and one of the film.", "interface_dipole_eV": "How far joining raises the film's levels against the substrate's, from where a common vacuum level puts them."}, "search": ["the learned potential PET-MAD, with D3's dispersion, relaxed 32 placings, and has a work of separation of 1.02 J/m² for this one", "KrF₂ ends, before relaxing and in one cell of its face, in F, Kr at 1.0 Å, F at 2.0 Å", "ZnS ends, before relaxing and in one cell of its face, in ZnS, Zn₂S₂ at 1.1 Å, ZnS at 2.2 Å", "this ZnS is the 4H polytype, with four planes of anions to a repeat"], "other_endings": [], "bonding": "shortest distance across 1.81 Å (Zn–F, the film's atom first); contacts within 1.17 times their covalent radii and 0.7 Å of both atoms' shortest: Zn–F 4.4 per nm² at 1.81–2.04 Å", "structure": {"cell_A": [[0.0, 7.624, 0.0], [-12.042, 0.0, 0.0], [0.0, 0.0, 56.0]], "symbols": "F Kr F F Kr F F Kr F F Kr F F Kr F F Kr F F Kr F F Kr F F Kr F F Kr F F Kr F F Kr F F Kr F F Kr F F Kr F F Kr F F Kr F F Kr F F Kr F F Kr F F Kr F F Kr F F Kr F F Kr F F Kr F F Kr F F Kr F F Kr F F Kr F F Kr F F Kr F F Kr F F Kr F F Kr F F Kr F F Kr F Zn S Zn Zn S S Zn S Zn S Zn Zn S S Zn S Zn S Zn Zn S S Zn S Zn S Zn Zn S S Zn S Zn S Zn Zn S S Zn S Zn S Zn Zn S S Zn S Zn S Zn Zn S S Zn S Zn S Zn Zn S S Zn S Zn S Zn Zn S S Zn S Zn S Zn Zn S S Zn S Zn S Zn Zn S S Zn S Zn S Zn Zn S S Zn S", "substrate_atoms": 108, "positions_from_the_learned_potential_A": [[-8.05, 5.86, 7.24], [-8.04, 4.32, 8.36], [-6.03, 6.59, 9.48], [-6.03, 4.39, 11.03], [-8.03, 6.68, 12.17], [-8.03, 5.16, 13.33], [-6.02, 6.72, 14.72], [-6.02, 5.1, 15.73], [-8.03, 7.28, 16.74], [-8.03, 5.03, 18.13], [-6.02, 7.21, 19.14], [-6.02, 5.58, 20.15], [-8.03, 7.14, 21.55], [-8.04, 5.64, 22.72], [-8.06, 4.14, 23.92], [-6.4, 5.98, 25.84], [-9.95, 3.91, 26.41], [-9.87, 7.2, 29.05], [-6.04, 2.05, 7.24], [-6.04, 0.51, 8.36], [-4.03, 2.77, 9.48], [-4.02, 0.58, 11.03], [-6.03, 2.87, 12.17], [-6.02, 1.35, 13.33], [-4.01, 2.91, 14.72], [-4.01, 1.28, 15.73], [-6.02, 3.47, 16.74], [-6.02, 1.21, 18.13], [-4.01, 3.4, 19.14], [-4.01, 1.77, 20.15], [-6.02, 3.33, 21.55], [-6.13, 1.84, 22.73], [-6.24, 0.34, 23.91], [-4.06, 1.93, 25.13], [-8.74, 0.59, 27.72], [-5.36, 2.82, 27.74], [-4.03, 5.86, 7.24], [-4.03, 4.32, 8.36], [-2.02, 6.59, 9.48], [-2.02, 4.39, 11.03], [-4.02, 6.68, 12.17], [-4.01, 5.16, 13.33], [-2.01, 6.72, 14.72], [-2.01, 5.1, 15.73], [-4.01, 7.28, 16.74], [-4.01, 5.03, 18.13], [-2.01, 7.21, 19.14], [-2.01, 5.58, 20.15], [-4.01, 7.14, 21.55], [-4.23, 5.68, 22.75], [-4.49, 4.24, 23.96], [-2.32, 4.29, 25.56], [-5.91, 4.39, 26.78], [-3.82, 6.45, 27.41], [-2.02, 2.05, 7.24], [-2.02, 0.51, 8.36], [-0.01, 2.77, 9.48], [-0.01, 0.58, 11.03], [-2.01, 2.87, 12.17], [-2.01, 1.35, 13.33], [-0.0, 2.91, 14.72], [-0.0, 1.28, 15.73], [-2.01, 3.47, 16.74], [-2.01, 1.21, 18.13], [-0.0, 3.4, 19.14], [-12.04, 1.77, 20.15], [-2.01, 3.33, 21.55], [-2.04, 1.79, 22.65], [-2.07, 0.25, 23.8], [-10.86, 2.28, 25.91], [-3.97, 0.37, 26.24], [-0.85, 1.75, 28.1], [-0.02, 5.86, 7.24], [-0.02, 4.32, 8.36], [-10.05, 6.59, 9.48], [-10.04, 4.39, 11.03], [-0.01, 6.68, 12.17], [-12.04, 5.16, 13.33], [-10.04, 6.72, 14.72], [-10.04, 5.1, 15.73], [-12.04, 7.28, 16.74], [-0.0, 5.03, 18.13], [-10.04, 7.21, 19.14], [-10.04, 5.58, 20.15], [-0.0, 7.14, 21.55], [-12.02, 5.59, 22.64], [-12.0, 4.05, 23.79], [-8.98, 5.49, 26.92], [-1.6, 3.07, 26.75], [-0.28, 5.01, 28.34], [-10.05, 2.05, 7.24], [-10.05, 0.51, 8.36], [-8.04, 2.77, 9.48], [-8.04, 0.58, 11.03], [-10.04, 2.87, 12.17], [-10.04, 1.35, 13.33], [-8.03, 2.91, 14.72], [-8.03, 1.28, 15.73], [-10.04, 3.47, 16.74], [-10.04, 1.21, 18.13], [-8.03, 3.4, 19.14], [-8.03, 1.77, 20.15], [-10.04, 3.33, 21.55], [-9.99, 1.81, 22.7], [-9.92, 0.29, 23.85], [-7.73, 1.5, 26.46], [-0.07, 7.04, 26.07], [-9.6, 2.94, 29.13], [-7.81, 3.29, 48.05], [-9.84, 3.29, 48.76], [-10.6, 5.19, 47.68], [-4.53, 5.2, 46.89], [-0.82, 5.2, 47.56], [-6.68, 5.2, 47.49], [-1.15, 7.1, 46.39], [-3.59, 7.1, 46.25], [-7.5, 5.2, 45.19], [-9.76, 5.2, 45.34], [-10.38, 3.29, 44.15], [-4.39, 3.29, 44.05], [-0.65, 3.3, 44.11], [-6.68, 3.29, 44.15], [-1.35, 5.21, 43.02], [-3.65, 5.19, 43.02], [-7.37, 3.3, 41.92], [-9.67, 3.29, 41.92], [-10.38, 5.19, 40.81], [-4.36, 5.19, 40.81], [-0.63, 5.21, 40.81], [-6.65, 5.21, 40.81], [-1.35, 7.11, 39.7], [-3.65, 7.1, 39.7], [-7.37, 5.21, 38.6], [-9.67, 5.19, 38.6], [-10.38, 3.28, 37.49], [-4.36, 3.28, 37.49], [-0.63, 3.3, 37.49], [-6.65, 3.3, 37.49], [-1.35, 5.21, 36.38], [-3.65, 5.19, 36.37], [-7.37, 3.3, 35.28], [-9.67, 3.29, 35.28], [-10.36, 5.19, 34.12], [-4.37, 5.2, 34.14], [-0.62, 5.22, 34.19], [-6.66, 5.21, 34.19], [-1.36, 7.11, 33.05], [-3.66, 7.11, 33.06], [-7.3, 5.19, 31.9], [-9.65, 5.19, 31.94], [-10.35, 3.29, 30.75], [-4.45, 3.25, 30.78], [-0.59, 3.3, 30.96], [-6.7, 3.28, 30.82], [-1.36, 5.2, 29.79], [-3.61, 5.16, 29.82], [-7.81, 7.11, 48.05], [-9.84, 7.1, 48.76], [-10.6, 1.38, 47.68], [-4.53, 1.39, 46.89], [-0.82, 1.38, 47.56], [-6.68, 1.39, 47.49], [-1.15, 3.29, 46.39], [-3.59, 3.29, 46.25], [-7.5, 1.39, 45.19], [-9.76, 1.39, 45.34], [-10.38, 7.1, 44.15], [-4.39, 7.1, 44.05], [-0.65, 7.11, 44.11], [-6.68, 7.11, 44.15], [-1.35, 1.39, 43.02], [-3.65, 1.38, 43.02], [-7.37, 7.12, 41.92], [-9.67, 7.1, 41.92], [-10.38, 1.38, 40.81], [-4.36, 1.38, 40.81], [-0.63, 1.39, 40.81], [-6.65, 1.4, 40.81], [-1.35, 3.3, 39.7], [-3.65, 3.29, 39.7], [-7.37, 1.4, 38.6], [-9.67, 1.38, 38.6], [-10.38, 7.1, 37.49], [-4.36, 7.1, 37.49], [-0.63, 7.11, 37.49], [-6.65, 7.11, 37.49], [-1.35, 1.39, 36.38], [-3.65, 1.38, 36.37], [-7.37, 7.12, 35.28], [-9.67, 7.1, 35.28], [-10.37, 1.38, 34.16], [-4.37, 1.39, 34.15], [-0.63, 1.38, 34.2], [-6.65, 1.39, 34.19], [-1.35, 3.3, 33.11], [-3.66, 3.29, 33.06], [-7.28, 1.36, 31.89], [-9.62, 1.41, 32.01], [-10.35, 7.15, 30.98], [-4.43, 7.07, 30.79], [-0.6, 7.14, 30.87], [-6.7, 7.08, 30.76], [-1.48, 1.45, 29.98], [-3.7, 1.35, 29.76]], "relaxed_positions_A": [[-8.05, 5.86, 7.24], [-8.04, 4.32, 8.36], [-6.03, 6.59, 9.48], [-6.03, 4.39, 11.03], [-8.03, 6.68, 12.17], [-8.03, 5.16, 13.33], [-6.02, 6.72, 14.72], [-6.02, 5.1, 15.73], [-8.03, 7.28, 16.74], [-8.03, 5.03, 18.13], [-6.02, 7.21, 19.14], [-6.02, 5.58, 20.15], [-8.03, 7.14, 21.55], [-8.02, 5.58, 22.63], [-8.02, 4.0, 23.71], [-6.22, 5.76, 25.42], [-9.9, 3.92, 26.29], [-9.8, 7.19, 29.03], [-6.04, 2.05, 7.24], [-6.04, 0.51, 8.36], [-4.03, 2.77, 9.48], [-4.02, 0.58, 11.03], [-6.03, 2.87, 12.17], [-6.02, 1.35, 13.33], [-4.01, 2.91, 14.72], [-4.01, 1.28, 15.73], [-6.02, 3.47, 16.74], [-6.02, 1.21, 18.13], [-4.01, 3.4, 19.14], [-4.01, 1.77, 20.15], [-6.02, 3.33, 21.55], [-6.04, 1.75, 22.61], [-6.06, 0.17, 23.67], [-4.1, 1.84, 25.02], [-8.73, 0.59, 27.68], [-5.3, 2.78, 27.62], [-4.03, 5.86, 7.24], [-4.03, 4.32, 8.36], [-2.02, 6.59, 9.48], [-2.02, 4.39, 11.03], [-4.02, 6.68, 12.17], [-4.01, 5.16, 13.33], [-2.01, 6.72, 14.72], [-2.01, 5.1, 15.73], [-4.01, 7.28, 16.74], [-4.01, 5.03, 18.13], [-2.01, 7.21, 19.14], [-2.01, 5.58, 20.15], [-4.01, 7.14, 21.55], [-4.14, 5.57, 22.61], [-4.28, 4.02, 23.68], [-2.34, 4.25, 25.57], [-5.79, 4.25, 26.5], [-3.93, 6.46, 27.4], [-2.02, 2.05, 7.24], [-2.02, 0.51, 8.36], [-0.01, 2.77, 9.48], [-0.01, 0.58, 11.03], [-2.01, 2.87, 12.17], [-2.01, 1.35, 13.33], [0.0, 2.91, 14.72], [0.0, 1.28, 15.73], [-2.01, 3.47, 16.74], [-2.01, 1.21, 18.13], [0.0, 3.4, 19.14], [-12.04, 1.77, 20.15], [-2.01, 3.33, 21.55], [-2.06, 1.74, 22.6], [-2.1, 0.16, 23.65], [-10.82, 2.31, 25.82], [-4.05, 0.31, 26.19], [-0.82, 1.71, 28.03], [-0.02, 5.86, 7.24], [-0.02, 4.32, 8.36], [-10.05, 6.59, 9.48], [-10.04, 4.39, 11.03], [-0.01, 6.68, 12.17], [-12.04, 5.16, 13.33], [-10.04, 6.72, 14.72], [-10.04, 5.1, 15.73], [-12.04, 7.28, 16.74], [0.0, 5.03, 18.13], [-10.04, 7.21, 19.14], [-10.04, 5.58, 20.15], [0.0, 7.14, 21.55], [-12.02, 5.56, 22.6], [-11.97, 3.99, 23.68], [-8.94, 5.49, 26.72], [-1.61, 3.02, 26.74], [-0.2, 4.98, 28.27], [-10.05, 2.05, 7.24], [-10.05, 0.51, 8.36], [-8.04, 2.77, 9.48], [-8.04, 0.58, 11.03], [-10.04, 2.87, 12.17], [-10.04, 1.35, 13.33], [-8.03, 2.91, 14.72], [-8.03, 1.28, 15.73], [-10.04, 3.47, 16.74], [-10.04, 1.21, 18.13], [-8.03, 3.4, 19.14], [-8.03, 1.77, 20.15], [-10.04, 3.33, 21.55], [-10.0, 1.75, 22.61], [-9.95, 0.17, 23.67], [-7.76, 1.51, 26.39], [-0.08, 7.0, 25.98], [-9.66, 2.95, 29.03], [-7.81, 3.3, 48.01], [-9.84, 3.29, 48.71], [-10.61, 5.2, 47.63], [-4.53, 5.2, 46.84], [-0.83, 5.2, 47.52], [-6.68, 5.2, 47.45], [-1.15, 7.1, 46.35], [-3.59, 7.11, 46.21], [-7.5, 5.2, 45.15], [-9.77, 5.2, 45.29], [-10.39, 3.29, 44.1], [-4.39, 3.29, 44.01], [-0.65, 3.3, 44.07], [-6.69, 3.3, 44.11], [-1.35, 5.21, 42.98], [-3.66, 5.19, 42.97], [-7.37, 3.3, 41.88], [-9.68, 3.29, 41.88], [-10.38, 5.19, 40.77], [-4.36, 5.19, 40.76], [-0.64, 5.21, 40.77], [-6.66, 5.21, 40.76], [-1.35, 7.11, 39.66], [-3.66, 7.1, 39.65], [-7.37, 5.21, 38.55], [-9.68, 5.19, 38.56], [-10.38, 3.28, 37.44], [-4.36, 3.29, 37.44], [-0.64, 3.3, 37.45], [-6.66, 3.3, 37.44], [-1.35, 5.21, 36.33], [-3.66, 5.19, 36.33], [-7.37, 3.3, 35.23], [-9.68, 3.29, 35.24], [-10.35, 5.19, 34.08], [-4.37, 5.2, 34.11], [-0.62, 5.22, 34.14], [-6.67, 5.21, 34.13], [-1.36, 7.11, 33.0], [-3.66, 7.1, 33.02], [-7.27, 5.2, 31.85], [-9.63, 5.19, 31.88], [-10.32, 3.31, 30.69], [-4.42, 3.23, 30.76], [-0.59, 3.31, 30.92], [-6.69, 3.29, 30.78], [-1.31, 5.2, 29.7], [-3.56, 5.15, 29.83], [-7.81, 7.11, 48.01], [-9.84, 7.1, 48.71], [-10.61, 1.38, 47.63], [-4.53, 1.39, 46.84], [-0.83, 1.39, 47.52], [-6.68, 1.39, 47.45], [-1.15, 3.29, 46.35], [-3.59, 3.29, 46.21], [-7.5, 1.39, 45.15], [-9.77, 1.39, 45.29], [-10.39, 7.11, 44.1], [-4.39, 7.1, 44.01], [-0.65, 7.11, 44.07], [-6.69, 7.11, 44.11], [-1.35, 1.4, 42.98], [-3.66, 1.38, 42.97], [-7.37, 7.12, 41.88], [-9.68, 7.1, 41.88], [-10.38, 1.38, 40.77], [-4.36, 1.38, 40.76], [-0.64, 1.4, 40.77], [-6.66, 1.4, 40.76], [-1.35, 3.3, 39.66], [-3.66, 3.29, 39.65], [-7.37, 1.4, 38.55], [-9.68, 1.38, 38.56], [-10.38, 7.1, 37.44], [-4.36, 7.1, 37.44], [-0.64, 7.11, 37.45], [-6.66, 7.12, 37.44], [-1.35, 1.4, 36.33], [-3.66, 1.38, 36.33], [-7.37, 7.12, 35.23], [-9.68, 7.1, 35.24], [-10.37, 1.38, 34.12], [-4.37, 1.38, 34.11], [-0.63, 1.38, 34.14], [-6.67, 1.39, 34.14], [-1.36, 3.3, 33.06], [-3.66, 3.29, 33.03], [-7.26, 1.37, 31.86], [-9.62, 1.43, 31.95], [-10.34, 7.15, 30.94], [-4.41, 7.07, 30.75], [-0.59, 7.14, 30.81], [-6.7, 7.1, 30.73], [-1.47, 1.45, 29.96], [-3.68, 1.35, 29.7]], "largest_force_eV_per_A": 0.075}, "notes_on_the_results": {"warnings": ["The slab of ZnS carries a field, by which its levels are put 0.19 eV higher at the interface than in its middle. The values are less sure for that.", "The joined cell has next to no gap in r²SCAN, so the offsets depend on how the states there are filled.", "The joined cell has rearranged, moving an atom of F in KrF₂ by 3.0 Å, and another search could end elsewhere.", "The crystals have begun to react or mix, and the values include that. These atoms have lost at least half of their shortest bonds to their own crystal, and are bonded to the other: 2 F of KrF₂ (from Kr to Zn).", "KrF₂ relaxed to a volume 8% under that of the measured structure from which it started."]}, "run_times": ["structure search with the learned potential PET-MAD and D3 (204 atoms): 669 s on 16 vCPUs (AMD EPYC).", "r²SCAN+rVV10 potentials and edges of a bulk crystal in our DFT code, 2 runs (3 to 8 atoms): 4 to 7 s each on 16 vCPUs (AMD EPYC).", "HSE06 band edges of a bulk crystal in our DFT code, 2 runs (3 to 8 atoms): 5 to 20 s each on 16 vCPUs (AMD EPYC, Intel Xeon).", "r²SCAN+rVV10 relaxation of a slab in our DFT code, 3 runs (96 to 204 atoms): 138 to 974 s each on 16 vCPUs (Intel Xeon).", "r²SCAN+rVV10 single point of a slab in our DFT code, 3 runs (96 to 204 atoms): 82 to 420 s each on 16 vCPUs (Intel Xeon)."]}